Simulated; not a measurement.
{"formula": "Mg4In5Ga", "space_group": "P-1", "property": "Bader charges", "method": {"name": "r²SCAN, with Bader's analysis of the density", "program": "our DFT code", "known_error": "In our tests on over 100 crystals, our DFT code's and VASP's mean charges of an element differed by 0.01 e in the median, and by about 0.3 e at most, in perchlorates, where our DFT code's match a calculation with all the electrons."}, "notes": ["Sites are numbered by element in the order of the structure's list, and are given only where an element's atoms differ by 0.05 e or more.", "A Bader charge is not an oxidation state: in a salt it's usually smaller, and in an alloy it also counts how the atoms share the space.", "Our own script averages the atoms' charges, and gives any maximum of the density on a bond between two like atoms of a non-metal or metalloid to those atoms.", "Electrons between the atoms, as in an electride, count as an atom's unless the density has a maximum there."], "values": {"mean_charges_e": {"Mg": 1.43, "In": -0.96, "Ga": -0.93}, "charges_of_unlike_sites_e": {"In1": -0.42, "In2": -1.13, "In3": -1.06}, "mean_basin_volumes_Å3": {"Mg": 8.2, "In": 32.9, "Ga": 28.5}}, "structure": {"cell": {"a": 5.439, "b": 6.332, "c": 7.138, "alpha": 76.45, "beta": 75.26, "gamma": 74.6}, "sites": [["Mg", "2i", 0.1979, 0.7955, 0.6065], ["Mg", "2i", 0.3983, 0.6053, 0.1913], ["In", "1a", 0, 0, 0], ["In", "2i", 0.2026, 0.3078, 0.602], ["In", "2i", 0.3907, 0.1087, 0.2065], ["Ga", "1c", 0, 0.5, 0]], "relaxed_in": "r²SCAN", "starting_structure": "a calculated one from the Alexandria database"}, "ground_state": {"method": "r²SCAN", "program": "our DFT code", "energy_above_hull_meV_per_atom": 40, "magnetic_order": "none"}, "run_times": {"this_property": ["Our DFT code, r²SCAN single point with Bader charges (10 atoms, 378 k-points): 19 s on 16 vCPUs (AMD EPYC)."]}}